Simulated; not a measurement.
{"material": "amorphous B₆₄Si₁₉Al₁₇ oxynitride with 50% N", "nominal_atomic_percent": {"Al": 7.47, "B": 28.12, "N": 28.03, "O": 28.03, "Si": 8.35}, "how_its_cells_were_made": "The learned potential PET-MAD-S 1.6 cooled 6 melts of about 99 atoms (starting temperature 3200 to 4200 K) at 88 to 120 K/ps, with its pressure corrected to DFT's, to 45% of their starting temperature, and then to 300 K in a few ps. VASP, in r²SCAN+rVV10 without spin, then relaxed each glass's atoms and volume at 0 K. Springs kept the hot anions from pairing. So fast a quench leaves more disorder than a real glass has, and the composition may really crystallise or unmix.", "caution": "Some of these results are doubtful; see the notes after them.", "cells": 6, "density": {"method": "The volume that VASP's r²SCAN+rVV10 gave after the learned potential's quench.", "known_error": "It was 4% from the measured density (root mean square) in 45 oxide glasses and dense films.", "g_per_cm3": 2.34}, "thermal_conductivity": {"method": "Calculated by the harmonic theory of Allen and Feldman, in r²SCAN+rVV10 without spin, by our plane-wave PAW DFT code. That relaxed each cell's atoms again at its volume, to 0.003 eV/Å, and found its force constants by perturbation theory, at 500 eV and Γ. They were interpolated to 4×4×4 wavevectors, with the long-ranged forces of the Born charges. A mode's diffusivity sums its couplings to the others by the heat flux, and we gave that sum's delta function a Gaussian's standard deviation of 2 to 2.1 meV, which is four spacings of the lower half of the modes. The modes have Bose–Einstein statistics, and the structure is frozen at every temperature. Anharmonicity, the long free paths of sound waves, any electrons' heat and a film's interfaces are left out.", "known_error": "It usually reads low, and it failed its check on films. For about 55 bulk oxide glasses at room temperature, it gave a median 0.8 of the measured value, and 0.65 to 1.1 for eight in ten. About a quarter of those were measured as diffusivities, which we multiplied by our own heat capacities. For 19 oxide and nitride films the median was 0.8 too, but that range was 0.5 to 1.6, and it predicted the changes between one laboratory's films no better than assuming none. In–Zn and In–Ga–Zn oxides read 0.45 to 0.75, and no oxide of Hf or Zr could be checked. Other temperatures are nearly unchecked, and the cold values can be much lower still, as Si₃N₄'s was at 100 K.", "numerical_tests": "In tests on three to fourteen oxide cells each, other k-points, a higher cutoff or HSE06 moved the value at 300 K by under 2%. Twice the atoms moved Al₂O₃'s by 2%, and SiO₂'s by −1 ± 8%. VASP's force constants, with our own sum, agreed within 3% in two cells.", "at_300_k_w_per_m_k": 0.947, "its_standard_error_over_the_cells": 0.02, "by_cell_at_300_k_w_per_m_k": {"1": 0.915, "2": 0.946, "3": 0.95, "4": 1.01, "5": 0.862, "6": 0.998}, "thermal_diffusivity_at_300_k_mm2_per_s": 0.497, "by_temperature_w_per_m_k": {"100 K": 0.382, "150 K": 0.578, "200 K": 0.731, "250 K": 0.851, "300 K": 0.947, "400 K": 1.09, "500 K": 1.18, "600 K": 1.24}}, "minimum_thermal_conductivity": {"method": "Cahill and Pohl's formula, for comparison, with the speeds of sound from Voigt's averages of VASP's r²SCAN+rVV10 elastic constants. For those a learned potential proposed how the ions follow a strain.", "known_error": "For about 75 oxides and nitrides, the value at 300 K was a median 1.0 times the measured one, and 0.7 to 1.6 for eight in ten. Such cells' Young's moduli average about a fifth under the measured ones, so the speeds are probably a tenth low.", "longitudinal_and_transverse_speeds_km_per_s": [7.47, 4.15], "at_300_k_w_per_m_k": 1.4, "at_high_temperature_w_per_m_k": 1.8}, "thermodynamics": {"method": "Our harmonic sums over the same r²SCAN+rVV10 modes of our DFT code, at constant volume.", "known_error": "They weren't checked against measurements. They leave out anharmonicity, expansion, the glass transition and the configurational entropy.", "heat_capacity_j_per_g_k": {"100 K": 0.238, "150 K": 0.403, "200 K": 0.555, "250 K": 0.692, "300 K": 0.812, "400 K": 1.0, "500 K": 1.14, "600 K": 1.24}, "vibrational_entropy_at_300_k_j_per_k_and_mole_of_atoms": 10.7, "zero_point_energy_mev_per_atom": 125.0}, "vibrations": {"method": "Our sums over the same harmonic r²SCAN+rVV10 modes and Allen–Feldman diffusivities of our DFT code, with the cells pooled. A participation ratio is 1 where all atoms share a mode's energy equally.", "known_error": "They weren't checked against measurements. In four cells of various glasses, VASP's wavenumbers agreed within about 5 cm⁻¹ (root mean square). So small a cell describes the lowest band poorly, and overstates a localised mode's participation ratio.", "columns": ["per cent of the modes", "their mean diffusivity in mm²/s", "per cent of the conductivity at 300 K", "their mean participation ratio at Γ", "per cent of the infrared intensity at Γ, by the Born charges of every cell"], "by_wavenumber_per_cm": {"0 to 200": [11.8, 0.759, 34.0, 0.39, 0.4], "200 to 400": [19.6, 0.557, 36.2, 0.4, 3.0], "400 to 600": [17.4, 0.392, 17.1, 0.4, 7.1], "600 to 800": [17.6, 0.289, 8.6, 0.35, 10.2], "800 to 1000": [10.1, 0.208, 2.1, 0.25, 13.4], "1000 to 1200": [8.9, 0.171, 0.9, 0.17, 19.8], "1200 to 1400": [10.0, 0.285, 0.9, 0.18, 33.5], "1400 to 1600": [3.8, 0.258, 0.2, 0.12, 9.0], "1600 to 1800": [0.1, 0.027, 0.0, 0.02, 0.4], "1800 to 2000": [0.6, 0.036, 0.0, 0.02, 2.8], "2000 to 2200": [0.1, 0.052, 0.0, 0.02, 0.5]}}, "dielectric_response": {"method": "Perturbation theory in r²SCAN+rVV10 by our DFT code, on a shifted 2×2×2 mesh, with the ions' part from the harmonic modes at Γ. One soft mode can dominate that part in a cell, so these are medians over every cell.", "known_error": "These weren't themselves checked against measurements. In 356 oxide cells both constants were a median 2% above those of a method in VASP, whose static constant erred by about 25% against measured oxides. That one was 1.6 to 1.8 times too high for five of nine films with much La or Zr, and only 0.4 to 0.6 of the four highest measured constants, those of Nb₂O₅, SrTa₂O₆, LaLuO₃ and a bismuth borate.", "electronic_dielectric_constant": 2.99, "static_dielectric_constant": 5.61, "mean_born_charges_e": {"Al": 2.78, "B": 2.1, "N": -2.05, "O": -1.76, "Si": 3.28}}, "notes_on_the_results": {"caution": ["In these cells, as last relaxed in r²SCAN+rVV10 by our DFT code, boron has only two neighbours within 2 Å at 12 of 168 sites. The learned potential's fast quench often leaves such atoms, which a real glass needn't have. In r²SCAN+rVV10, cells with them typically have a harmonic mode at 1,800 to 2,100 cm⁻¹, which cells without them lack."]}, "run_times": ["r²SCAN+rVV10 relaxation, perturbation theory with a field and Allen–Feldman sums in our DFT code, 6 runs (98 to 100 atoms): 295 to 371 s each on 16 vCPUs (AMD EPYC)."]}